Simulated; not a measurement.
{"step": "SiIN(C(CH3)(NCH(CH3)2))(CH(CH3)2)* → iPr-amd* + SiI*", "abbreviations": {"iPr-amd": "N,N'-diisopropylacetamidinate, C8H17N2"}, "face": "CoSi₂(110)", "about": "Part of a network of reactions for the thermal atomic layer deposition of CoSi2 on itself. The slab was cut from the crystal at rev-vdW-DF2's lattice (a = 5.349 Å), and is 7.6 Å thick, with its lowest 60% of atoms held and Co and Si outermost. In rev-vdW-DF2 its surface energy is 16% above that of the lowest face that was tried, (111), at chemical potentials midway between those of the film's equilibria with its two neighbouring solids. In rev-vdW-DF2's tests of this slab with Cl, CO and an adatom, a finer k-mesh than the energies' moved an energy of adsorption by up to 0.03 eV (1.8%), a wider cell (where the site was the same) by 0.02 eV (1.3%), and more held layers by 0.03 eV (1.8%), where the percentages are of those energies' mean size.", "method": "Plane-wave PAW DFT in our DFT code. rev-vdW-DF2 made the structures and vibrations, from starts that learned potentials proposed, and r²SCAN+rVV10, optB88-vdW and RPBE are single points on those structures. optB88-vdW is close kin to rev-vdW-DF2, so their agreement shows little, and RPBE has no dispersion, so it binds large fragments too weakly. A star marks what is adsorbed. Each fragment is alone in its cell on a clean face, where a film that grows is crowded and rough. Energies are electronic, with no zero-point energy unless they say so. The slab is Co40Si80, with its lowest 72 atoms held, in a cell of 1.62 nm² by 25 Å, with a dipole correction. Its k-mesh is 2×2 shifted for structures and 2×2 shifted for energies, which are extrapolated from a Gaussian smearing of 0.2 eV. Each energy had a search for lower electronic states. rev-vdW-DF2's also tested for a magnet, and the other methods have spin only where it found one. Wavenumbers are with the slab held still, so by the reduced mass the stretch of a bond to one of its atoms is too low, by up to about half where that atom is much the lighter. Reactants and products are each at their lowest found, and apart, from runs that aren't among those timed here. Atoms count as bonded within 1.22 times the sum of their covalent radii plus 0.1 Å, and hollows of different stacking aren't told apart.", "search": "The learned potential PET-MAD began 18 scans and 40 guesses with the bonds half made, and refined the lowest, which it also tried at 24 other places. Another learned potential climbed from 32 copies of the lowest tops. DFT tried 3 of the lowest paths, and a lower one may exist. Moves between sites and conformers are taken to be faster than the step. One calculator jumped between all these structures, which is the likely cause of any warning on its trajectory's energy.", "known_errors": ["Against 15 barriers of small molecules on Ru, Rh, Ir and NiAl, derived from measurements (three are those of functionals that match molecular beams, one of them RPBE), the mean absolute error was 0.41 eV (46% of the mean size) in rev-vdW-DF2, 0.50 (55%) in r²SCAN+rVV10, 0.35 (39%) in optB88-vdW and 0.16 (18%) in RPBE. On average rev-vdW-DF2 put the 7 from the gas 0.56 eV (77%) too low, the 5 splittings on the surface 0.29 eV (31%) too low and the 3 recombinations 0.28 eV (22%) too high. In rev-vdW-DF2, 29 differences between them of over 0.2 eV (0.87 on average) were 58% off, and 86% had the right sign. So rev-vdW-DF2 missed our pass mark (0.2 eV and 25%, with differences under 50% off and 85% right in sign). RPBE met it. Trends between faces are barely tested. No measured case had a halogen, a precursor or a large ligand, or was on Mo or a silicide.", "A random 162 steps were searched again on PET-MAD alone, about three times as hard and from another seed. In rev-vdW-DF2 its top was over 0.1 eV lower (about 14% of a typical barrier) in 24, and that much higher in 11. Only 10 of the lower ones were converged saddles that lead to the products, and those were at most 0.5 eV lower.", "As a test of the program alone, VASP made r²SCAN+rVV10 single points on the same structures for 1099 steps of smaller fragments without spin. Its barriers differed from our DFT code's by a mean 0.004 eV (0.6% of their mean size), and by at most 0.03."], "outcome": "On the lowest proposed path DFT found no saddle, and its start relaxed straight to the products. The top is no stationary point: DFT relaxed it with its reacting coordinates held where PET-MAD's path was highest, and with springs on any other bond within the adsorbate that was about to part.", "top_above_the_reactants_eV": {"r²SCAN+rVV10": 0.32, "optB88-vdW": 0.32, "RPBE": 0.42}, "reaction_energy_eV": {"rev-vdW-DF2": -0.71, "r²SCAN+rVV10": -0.87, "optB88-vdW": -0.57, "RPBE": -0.96, "range": "0.39 eV, 50% of their mean size (0.30 eV without RPBE)", "signs": "agree"}, "rates": {"about": "By transition-state theory, at kT/h over the highest in free energy of the top and the two sides, with no tunnelling, diffusion or count of equivalent paths. Where two fragments meet, a constant is per site, and is to be multiplied by both coverages. The adsorbate's atoms vibrate harmonically on a rigid slab, with imaginary modes and those under 50 cm⁻¹ raised to that, which understates the entropy of what is loosely bound.", "°C": [200, 300, 400], "forward": {"rev-vdW-DF2_zero_point_change_to_the_top_eV": 0.0, "rev-vdW-DF2_prefactor_over_the_top_at_300_°C_per_s": "6.9e+11", "log10_rate_constant_per_s": {"rev-vdW-DF2": [9.3, 9.8, 10.1], "r²SCAN+rVV10": [8.4, 9.0, 9.4], "optB88-vdW": [8.4, 9.0, 9.4], "RPBE": [7.3, 8.1, 8.7], "range": [2.0, 1.7, 1.4], "range_without_RPBE": [0.9, 0.8, 0.7]}}, "backward": {"rev-vdW-DF2_zero_point_change_to_the_top_eV": -0.01, "rev-vdW-DF2_prefactor_over_the_top_at_300_°C_per_s": "2.8e+11", "log10_rate_constant_per_s": {"rev-vdW-DF2": [1.5, 3.2, 4.4], "r²SCAN+rVV10": [-1.1, 1.1, 2.6], "optB88-vdW": [2.2, 3.8, 4.9], "RPBE": [-3.1, -0.6, 1.2], "range": [5.3, 4.4, 3.7], "range_without_RPBE": [3.3, 2.7, 2.3]}}}, "in_rev-vdW-DF2": {"apart": {"SiIN(C(CH3)(NCH(CH3)2))(CH(CH3)2)*": "N to 1 Si; Si to 1 Co and 2 Si", "iPr-amd*": "N to 1 Co; N to 1 Si", "SiI*": "Si to 2 Co and 4 Si"}, "along_the_path": {"top": {"eV_against_the_top_on_the_structures_mesh": 0.0, "parting_N17–Si18_Å": 2.06, "bonded": "N to 1 Co; N to 1 Si; Si to 1 Co and 3 Si"}, "after": {"eV_against_the_top_on_the_structures_mesh": -0.32, "parting_N17–Si18_Å": 3.14, "bonded": "N to 1 Co; N to 1 Si; Si to 1 Co and 2 Si"}}, "at_the_top": {"bonds_to_the_slab_Å": {"N6–Co(s)": [1.98], "N17–Si(s)": [2.11], "Si18–Co(s)": [2.38], "Si18–Si(s)": [2.52, 2.63, 2.91]}, "own_bonds_Å": {"C1–C5": 1.5, "C5–N6": 1.3, "N6–C7": 1.5, "C7–C9": 1.53, "C7–C13": 1.53, "C5–N17": 1.43, "N17–Si18": 2.06, "Si18–I19": 2.54, "N17–C20": 1.54, "C20–C22": 1.53, "C20–C26": 1.53}, "bader_charge_e": -0.35, "bader_charges_e": {"C1": 0.03, "C5": 0.92, "N6": -1.1, "C7": 0.3, "C9": 0.02, "C13": 0.02, "N17": -1.34, "Si18": 0.8, "I19": -0.45, "C20": 0.24, "C22": 0.01, "C26": 0.01}, "work_function_eV": {"clean": 5.1, "with_it": 4.2}, "d_band_centre_of_the_bonded_atoms_when_clean_eV": -1.15, "largest_move_of_a_slab_atom_Å": 0.27, "wavenumbers_cm-1": "26 34 54 69 79 95 105 124 138 154 160 179 199 209 210 218 243 247 257 291 303 317 339 356 387 407 415 431 515 556 607 684 723 779 855 883 905 905 935 936 954 999 1005 1095 1108 1115 1116 1142 1147 1198 1278 1305 1343 1347 1350 1356 1370 1371 1379 1408 1415 1424 1426 1432 1437 1439 1450 1456 1461 1556 2815 2924 2933 2940 2941 2949 2982 2989 3001 3004 3005 3017 3024 3030 3033 3064 3109", "structure_Å": "C1 0.00 0.00 4.24; H2 -0.25 -0.94 4.73; H3 -0.72 0.75 4.57; H4 1.01 0.30 4.56; C5 -0.04 -0.17 2.74; N6 0.38 -1.22 2.12; C7 1.00 -2.38 2.85; H8 1.44 -2.96 2.03; C9 2.18 -2.02 3.76; H10 2.80 -1.23 3.31; H11 1.89 -1.72 4.77; H12 2.81 -2.92 3.85; C13 -0.05 -3.28 3.50; H14 -0.85 -3.53 2.79; H15 0.44 -4.22 3.81; H16 -0.51 -2.83 4.39; N17 -0.63 0.87 1.94; Si18 -2.50 0.24 1.39; I19 -3.52 -0.41 3.63; C20 -0.51 2.30 2.50; H21 -0.55 2.90 1.57; C22 -1.67 2.83 3.35; H23 -1.71 2.39 4.36; H24 -1.53 3.91 3.45; H25 -2.65 2.67 2.87; C26 0.85 2.62 3.12; H27 1.06 3.69 2.96; H28 0.87 2.44 4.21; H29 1.66 2.06 2.64; Co(s) 0.24 -1.42 0.15; Si(s) 0.29 0.88 0.04; Co(s) -4.01 1.57 0.11; Si(s) -2.08 2.62 -0.23; Si(s) -4.27 -0.71 -0.14; Si(s) -2.08 -2.01 0.09"}}, "notes": ["Whatever has over nine atoms other than H is in a wider cell than the rest. Each energy is taken against its own cell's clean slab.", "Another path has a saddle in rev-vdW-DF2, at +0.26 eV from this top."], "run_times": ["a search for a fragment's poses with the learned potential PET-MAD (149 atoms): 1,379 s on 16 vCPUs (Intel Xeon).", "a search for a step's saddles with the learned potential PET-MAD (149 atoms): 2,643 s on 16 vCPUs (Intel Xeon).", "rev-vdW-DF2 search for a saddle and its ends in our DFT code, with the learned potential PET-MAD choosing the steps, 2 runs (149 atoms): 933 to 5,603 s each on 16 vCPUs (Intel Xeon).", "rev-vdW-DF2 relaxation of a slab in our DFT code (120 atoms): 55 s on 16 vCPUs (AMD EPYC).", "rev-vdW-DF2 single point on a slab in our DFT code, with a search for lower electronic states, 3 runs (120 to 149 atoms): 35 to 667 s each on 16 vCPUs (AMD EPYC, Intel Xeon).", "r²SCAN+rVV10 single point on a slab in our DFT code, with a search for lower electronic states, 2 runs (120 to 149 atoms): 247 to 339 s each on 16 vCPUs (Intel Xeon).", "optB88-vdW single point on a slab in our DFT code, with a search for lower electronic states, 2 runs (120 to 149 atoms): 44 to 76 s each on 16 vCPUs (AMD EPYC, Intel Xeon).", "RPBE single point on a slab in our DFT code, with a search for lower electronic states, 2 runs (120 to 149 atoms): 92 to 122 s each on 16 vCPUs (Intel Xeon).", "searches for saddles and their ends with a learned potential, and not DFT (149 atoms): 33 s on one shared H100.", "rev-vdW-DF2 force constants of an adsorbate by finite differences in our DFT code, 5 runs (149 atoms): 776 to 2,306 s each on 16 vCPUs (AMD EPYC, Intel Xeon)."]}